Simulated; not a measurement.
{"formula": "FrNbCl6", "space_group": "C2/c", "property": "electric field gradients and quadrupole couplings", "method": {"name": "r²SCAN+rVV10", "program": "dft", "known_error": "In our tests on 74 crystals, 83 quadrupole couplings of various elements lay typically 10% from the measured ones, and within 25% four times in five, though small ones can be far off."}, "notes": ["The gradients are for atoms at rest. Vzz is the tensor's principal value of largest size. A coupling is the size of eQVzz/h, for the isotope's tabulated quadrupole moment Q (Stone, IAEA, INDC(NDS)-0833, 2021). A site's number counts its element's sites in the structure's order.", "We haven't compared a gradient at Fr with measurement, so the known error doesn't cover it.", "The values leave out spin–orbit coupling.", "The remaining notes are on the crystal's structure and ground state.", "Nearly all the compounds of Fr from which the hull is built are copies of like elements' compounds, so a missing competing phase is likelier than usual.", "The gap of a halide in r²SCAN+rVV10 is typically 25 to 35% too narrow, by our tests."], "caution": "Some of these results are doubtful; see the notes after them.", "structure": {"cell": {"a": 12.206, "b": 6.27, "c": 12.308, "beta": 101.32}, "sites": [["Fr", "4e", 0, 0.1093, 0.25], ["Nb", "4c", 0.25, 0.25, 0], ["Cl", "8f", 0.0804, 0.3915, 0.8987], ["Cl", "8f", 0.1531, 0.0582, 0.5393], ["Cl", "8f", 0.2155, 0.4166, 0.1627]], "relaxed_in": "r²SCAN+rVV10", "starting_structure": "a guess, made by putting other elements into another crystal's structure, with its cell estimated from like compounds, by learned potentials and a fit to DFT's volumes"}, "values": {"sites": {"Fr": {"Vzz_1e21_V_per_m2": 1.58, "asymmetry": 0.88}, "Nb": {"Vzz_1e21_V_per_m2": -0.5, "asymmetry": 0.57, "isotope": "93Nb", "quadrupole_coupling_size_MHz": 3.86, "highest_NQR_line_MHz": 0.626}, "Cl1": {"Vzz_1e21_V_per_m2": 7.86, "asymmetry": 0.09, "Vzz_axis": "towards a neighbouring Nb", "isotope": "35Cl", "quadrupole_coupling_size_MHz": 15.5, "highest_NQR_line_MHz": 7.77}, "Cl2": {"Vzz_1e21_V_per_m2": 7.13, "asymmetry": 0.12, "Vzz_axis": "towards a neighbouring Nb", "isotope": "35Cl", "quadrupole_coupling_size_MHz": 14.1, "highest_NQR_line_MHz": 7.06}, "Cl3": {"Vzz_1e21_V_per_m2": 7.45, "asymmetry": 0.22, "Vzz_axis": "towards a neighbouring Nb", "isotope": "35Cl", "quadrupole_coupling_size_MHz": 14.7, "highest_NQR_line_MHz": 7.42}}}, "ground_state": {"method": "r²SCAN+rVV10", "program": "dft", "energy_above_hull_meV_per_atom": 0, "magnetic_order": "none"}, "notes_on_the_results": {"notes": ["By Löwdin's projections, Cl1's p orbital along the axis of Vzz holds 1.71 electrons, and the two across it 1.84 each on average; Cl2's p orbital along the axis of Vzz holds 1.71 electrons, and the two across it 1.83 each on average; Cl3's p orbital along the axis of Vzz holds 1.71 electrons, and the two across it 1.83 each on average. These counts move charge from anions to cations, so they compare only between sites with like neighbours, and to about 0.03 electron. In our tests an imbalance of under 0.2 electron followed the gradient poorly.", "Where the asymmetry is near 1, Vzz's sign and axis say little."]}, "run_times": {"this_property": ["r²SCAN+rVV10 single point with electric field gradients (16 atoms, 80 k-points): 27 s on 16 vCPUs (Intel Xeon).", "r²SCAN+rVV10 single point (16 atoms, 80 k-points): 27 s on 16 vCPUs (Intel Xeon).", "Together these used 14 vCPU-minutes."]}}